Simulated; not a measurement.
{"formula": "Fe2V2O7", "space_group": "C2/m", "property": "refractive index and optical absorption", "method": {"name": "r²SCAN+U by independent particles, moved to HSE06's gap, without excitons, local fields, phonons or spin–orbit coupling", "program": "dft", "known_error": "We have no test on magnets, and in our tests on 54 other crystals with direct gaps over 1.2 eV, it missed the refractive index measured below the gap by 3% on average."}, "notes": ["In a magnet one shift for all transitions is crude, and those within an ion's own shell, which colour many such crystals, are missing.", "The onsets share the error of HSE06's gap. In our tests on 44 magnetic insulators of 3d metals, HSE06 missed the measured gap, mostly an edge of absorption, by 0.7 eV on average, and was usually too wide.", "The remaining notes are on the crystal's structure and ground state.", "In our tests on oxides, the gap in r²SCAN with a U missed measured ones by 0.5 eV on average, and was about as often too wide as too narrow.", "r²SCAN+U can choose the wrong magnetic order, or give one to a crystal that really has none."], "caution": "Some of these results are doubtful; see the notes after them.", "structure": {"cell": {"a": 6.413, "b": 8.747, "c": 4.919, "beta": 101.21}, "sites": [["Fe", "4g", 0, 0.3106, 0], ["V", "4i", 0.2467, 0, 0.398], ["O", "2c", 0, 0, 0.5], ["O", "4i", 0.4161, 0, 0.7201], ["O", "8j", 0.2367, 0.1638, 0.2061]], "relaxed_in": "r²SCAN+U (U = 2.5 eV on Fe and 1 eV on V)", "starting_structure": "a calculated one from the Open Quantum Materials Database"}, "values": {"refractive_index_at_long_wavelengths": 2.39, "electronic_permittivity": 5.7, "refractive_index_at_589_nm": 2.44, "refractive_index_at_589_nm_by_polarisation": {"at 35° from a": 2.31, "along b": 2.47, "at 24° from c": 2.53}, "birefringence_at_long_wavelengths": 0.153, "birefringence_at_589_nm": 0.217, "abbe_number": null, "onset_of_direct_absorption_at_1_per_μm_eV": 1.49, "onset_above_band_gap_eV": 0.17, "onset_of_direct_absorption_at_10_per_μm_eV": 2.7, "direct_absorption_at_589_nm_per_μm": 0.65, "efficiency_of_an_ideal_solar_cell_0.5_μm_thick_by_direct_absorption_percent": 24.3}, "ground_state": {"method": "r²SCAN+U", "program": "dft", "energy_above_hull_meV_per_atom": 33, "magnetic_order": "antiferromagnetic"}, "notes_on_the_results": {"notes": ["Every transition is moved up by 0.52 eV, which makes the least direct gap 1.39 eV, as in HSE06. The band gap in HSE06 is 1.33 eV, and without phonons nothing is absorbed between the two.", "The transition across r²SCAN+U's least direct gap is weak: its Kane energy 2|p|²/m is 0.02 eV, as a mean over polarisations. The first transition at that point whose mean Kane energy is 1 eV or more lies 2.30 eV higher.", "Some polarisation reaches 1 per μm at 1.42 eV, and at 1.57 eV all of them do, a spread of 0.16 eV. The first polarisation lies along b and the last at 22° from a, 90° apart.", "Up to 8 eV, the mean ε₂, smoothed by 0.1 eV, has 6 peaks, of which the lowest in energy and the most prominent are 1.3 at 1.7 eV, 4.7 at 3.0 eV, 4.1 at 3.9 eV and 4.6 at 4.4 eV.", "Light of 589 nm lies above the direct gap, so the index there is the real part of a complex one, which we haven't tested and which can change fast with the wavelength. The mean index rises by 0.4161 from 656 to 486 nm, for an Abbe number of 3.5, which doesn't count, since the crystal absorbs at or near those wavelengths.", "Sunlight (AM1.5G) offers 35.3 mA/cm² above the band gap of 1.33 eV, of which a film 500 nm thick on a mirror, with no reflection at its front, absorbs 25.9 by direct transitions. With only the radiative loss of a perfect absorber with that gap, a film's efficiency would be 24.3%.", "The remaining notes are on the crystal's structure and ground state.", "The crystal's relaxation began in space group P1 with 11 atoms in the primitive cell, and ended within 0.03 Å of the higher symmetry of space group C2/m."]}, "run_times": {"this_property": ["HSE06 single point with band energies (22 atoms, 32 k-points, bands at 7 k-points, spin-polarised): 93 s on 16 vCPUs (AMD EPYC).", "r²SCAN+U single point with independent-particle optics (22 atoms, 144 k-points, 201 bands, k·p interpolation between the k-points, spin-polarised): 3.2 min on 16 vCPUs (AMD EPYC).", "r²SCAN+U single point with independent-particle optics (22 atoms, 144 k-points, 1 k-point for the optics, 68 empty bands, spin-polarised): 2.5 min on 16 vCPUs (AMD EPYC).", "Together these used 1.9 vCPU-hours."]}}